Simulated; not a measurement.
{"material": "amorphous Zr₄₀La₃₈Ba₁₅Ge₇ oxide", "nominal_atomic_percent": {"Ba": 5.64, "Ge": 2.63, "La": 14.29, "O": 62.41, "Zr": 15.04}, "how_its_cells_were_made": "The learned potential PET-MAD-S 1.6 cooled 6 melts of about 98 atoms (starting temperature 3900 to 4300 K) at 85 to 96 K/ps, with its pressure corrected to DFT's, to 45% of their starting temperature, and then to 300 K in a few ps. VASP, in r²SCAN+rVV10 without spin, then relaxed each glass's atoms and volume at 0 K. Springs kept the hot anions from pairing. So fast a quench leaves more disorder than a real glass has, and the composition may really crystallise or unmix.", "cell": "Number 4 of 6. One cell's values scatter about the glass's.", "atoms_in_the_cell": {"Ba": 5, "Ge": 3, "La": 14, "O": 62, "Zr": 15}, "structure": {"method": "A learned potential's quench, last relaxed in r²SCAN+rVV10 by our DFT code.", "cubic_cell_side_angstrom": 11.607, "positions_angstrom": {"Ba": [[1.23, 5.15, 7.86], [0.14, 7.34, 2.66], [10.6, 11.05, 8.31], [1.13, 3.12, 1.9], [10.38, 3.43, 10.21]], "Ge": [[2.93, 0.03, 2.04], [1.61, 2.29, 5.37], [1.83, 1.66, 8.35]], "La": [[9.8, 7.61, 6.02], [6.6, 2.96, 4.87], [4.19, 11.36, 5.97], [4.02, 0.42, 10.63], [11.56, 11.17, 4.21], [0.14, 10.69, 0.51], [7.02, 3.09, 0.31], [10.08, 7.44, 10.39], [7.69, 10.96, 5.51], [4.16, 8.51, 2.62], [7.75, 10.82, 11.09], [3.51, 5.53, 4.52], [7.5, 8.98, 8.39], [7.55, 5.3, 8.32]], "O": [[10.45, 9.78, 2.37], [5.88, 5.05, 4.66], [0.37, 6.53, 6.01], [0.46, 8.18, 0.16], [2.61, 2.47, 9.69], [9.64, 0.33, 0.27], [5.27, 1.88, 9.31], [5.57, 10.83, 4.01], [4.25, 9.9, 9.73], [3.15, 5.32, 10.25], [4.51, 6.03, 2.5], [8.87, 6.19, 4.08], [5.87, 9.73, 6.75], [7.36, 11.47, 8.88], [7.01, 7.08, 6.32], [5.57, 7.43, 8.56], [2.0, 5.52, 1.08], [0.13, 1.81, 8.58], [5.38, 4.48, 8.28], [1.88, 10.41, 2.7], [10.15, 4.23, 7.7], [9.41, 9.6, 10.02], [7.67, 10.86, 1.95], [2.13, 0.75, 0.66], [10.98, 4.92, 2.37], [6.72, 7.84, 2.36], [9.07, 7.18, 8.25], [7.01, 1.86, 2.73], [1.19, 10.66, 10.02], [2.3, 2.74, 6.97], [7.47, 5.08, 1.79], [2.72, 0.17, 8.06], [11.48, 2.16, 5.48], [0.2, 5.79, 10.14], [3.96, 1.25, 2.8], [11.28, 0.97, 2.34], [8.38, 5.76, 10.71], [2.39, 7.6, 3.96], [9.05, 9.69, 6.82], [0.72, 8.99, 7.62], [0.01, 8.97, 4.91], [5.05, 7.72, 4.65], [6.61, 8.59, 10.97], [9.2, 2.91, 1.42], [9.28, 0.21, 4.06], [9.03, 7.81, 0.98], [8.97, 3.28, 4.46], [3.2, 6.66, 6.52], [3.58, 7.59, 0.42], [8.22, 8.76, 4.39], [4.7, 3.57, 0.08], [6.11, 0.85, 0.28], [6.02, 1.19, 6.38], [7.66, 3.39, 6.88], [5.61, 6.14, 11.2], [4.29, 10.67, 1.31], [2.09, 0.65, 5.04], [3.22, 9.3, 6.69], [2.63, 7.82, 9.51], [8.94, 1.16, 7.07], [2.16, 3.53, 4.29], [7.9, 2.91, 9.7]], "Zr": [[4.72, 7.98, 10.31], [2.26, 9.66, 8.72], [7.03, 1.73, 8.22], [4.03, 5.43, 0.72], [9.19, 4.53, 2.87], [5.82, 0.31, 2.32], [6.89, 6.81, 4.29], [8.55, 9.12, 2.5], [9.71, 2.85, 6.38], [1.58, 8.09, 5.86], [4.91, 7.91, 6.67], [1.7, 6.77, 11.05], [4.27, 3.73, 9.64], [9.28, 1.01, 2.17], [7.3, 6.74, 0.57]]}}, "density": {"method": "The volume that VASP's r²SCAN+rVV10 gave after the learned potential's quench.", "known_error": "It was 4% from the measured density (root mean square) in 45 oxide glasses and dense films.", "g_per_cm3": 5.53}, "thermal_conductivity": {"method": "Calculated by the harmonic theory of Allen and Feldman, in r²SCAN+rVV10 without spin, by our plane-wave PAW DFT code. That relaxed the cell's atoms again at its volume, to 0.003 eV/Å, and found its force constants by perturbation theory, at 500 eV and Γ. They were interpolated to 4×4×4 wavevectors, with the long-ranged forces of the Born charges. A mode's diffusivity sums its couplings to the others by the heat flux, and we gave that sum's delta function a Gaussian's standard deviation of 0.95 meV, which is four spacings of the lower half of the modes. The modes have Bose–Einstein statistics, and the structure is frozen at every temperature. Anharmonicity, the long free paths of sound waves, any electrons' heat and a film's interfaces are left out.", "known_error": "It usually reads low, and it failed its check on films. For about 55 bulk oxide glasses at room temperature, it gave a median 0.8 of the measured value, and 0.65 to 1.1 for eight in ten. About a quarter of those were measured as diffusivities, which we multiplied by our own heat capacities. For 19 oxide and nitride films the median was 0.8 too, but that range was 0.5 to 1.6, and it predicted the changes between one laboratory's films no better than assuming none. In–Zn and In–Ga–Zn oxides read 0.45 to 0.75, and no oxide of Hf or Zr could be checked. Other temperatures are nearly unchecked, and the cold values can be much lower still, as Si₃N₄'s was at 100 K.", "at_300_k_w_per_m_k": 0.689, "along_x_y_and_z_at_300_k_w_per_m_k": [0.716, 0.655, 0.697], "by_temperature_w_per_m_k": {"100 K": 0.384, "150 K": 0.506, "200 K": 0.591, "250 K": 0.649, "300 K": 0.689, "400 K": 0.738, "500 K": 0.764, "600 K": 0.78}}, "dielectric_response": {"method": "Perturbation theory in r²SCAN+rVV10 by our DFT code, on a shifted 2×2×2 mesh, with the ions' part from the harmonic modes at Γ. One soft mode can dominate that part in a cell.", "known_error": "These weren't themselves checked against measurements. In 356 oxide cells both constants were a median 2% above those of a method in VASP, whose static constant erred by about 25% against measured oxides. That one was 1.6 to 1.8 times too high for five of nine films with much La or Zr, and only 0.4 to 0.6 of the four highest measured constants, those of Nb₂O₅, SrTa₂O₆, LaLuO₃ and a bismuth borate.", "electronic_dielectric_constant": 4.01, "static_dielectric_constant": 20.1, "mean_born_charges_e": {"Ba": 2.82, "Ge": 3.2, "La": 4.12, "O": -2.47, "Zr": 4.77}}, "run_times": ["r²SCAN+rVV10 relaxation, perturbation theory with a field and Allen–Feldman sums in our DFT code (99 atoms): 821 s on 16 vCPUs (AMD EPYC)."]}